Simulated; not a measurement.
{"formula": "C11H10ClNO2S", "space_group": "P-1", "property": "band gap under pressure", "method": {"name": "r²SCAN+rVV10, from cells of slightly less and more volume with the shape and atoms relaxed, at 0 K", "program": "dft", "known_error": "In our tests of r²SCAN on nine mostly stiff crystals without moments, the gap's dE/d ln V was on average 1.0 eV from the measured one and its dE/dP 7 meV per GPa, though a soft crystal's error per GPa can be many times that."}, "notes": ["Its molecules, chains or layers are only weakly bound to one another, so the modulus, and any slope per GPa, is rough.", "The remaining notes are on the crystal's structure and ground state.", "In a crystal of molecules, the gap in r²SCAN+rVV10 was typically 35 to 45% narrower than by G₀W₀ in our tests."], "caution": "Some of these results are doubtful; see the notes after them.", "values": {"gap_slope_with_pressure_meV_per_GPa": null, "gap_slope_with_log_volume_eV": null, "least_direct_gap_slope_with_log_volume_eV": 2.61, "hydrostatic_bulk_modulus_GPa": 10.4}, "structure": {"cell": {"a": 5.41, "b": 8.121, "c": 13.042, "alpha": 81.32, "beta": 83.46, "gamma": 80.12}, "sites": [["C", "2i", 0.0236, 0.2673, 0.168], ["C", "2i", 0.0057, 0.7417, 0.942], ["C", "2i", 0.044, 0.777, 0.1479], ["C", "2i", 0.178, 0.1553, 0.898], ["C", "2i", 0.1978, 0.1743, 0.0004], ["C", "2i", 0.1884, 0.0898, 0.5906], ["C", "2i", 0.188, 0.5233, 0.6342], ["C", "2i", 0.1935, 0.6931, 0.6671], ["C", "2i", 0.2285, 0.6744, 0.9879], ["C", "2i", 0.2455, 0.6903, 0.0913], ["C", "2i", 0.4213, 0.7687, 0.6167], ["H", "2i", 0.0208, 0.7746, 0.6439], ["H", "2i", 0.0613, 0.7935, 0.2277], ["H", "2i", 0.0368, 0.4636, 0.6788], ["H", "2i", 0.1661, 0.5382, 0.5513], ["H", "2i", 0.3341, 0.0872, 0.8539], ["H", "2i", 0.3685, 0.1232, 0.0377], ["H", "2i", 0.3872, 0.6127, 0.9421], ["H", "2i", 0.4172, 0.6378, 0.1278], ["H", "2i", 0.4289, 0.7758, 0.5323], ["H", "2i", 0.4058, 0.3049, 0.3552], ["O", "2i", 0.2223, 0.228, 0.2072], ["O", "2i", 0.1967, 0.6797, 0.7781], ["N", "2i", 0.0217, 0.1785, 0.5522], ["S", "2i", 0.4323, 0.9763, 0.6508], ["Cl", "2i", 0.4773, 0.3803, 0.6546]], "relaxed_in": "r²SCAN+rVV10", "starting_structure": "a measured one from the Crystallography Open Database"}, "ground_state": {"method": "r²SCAN+rVV10", "program": "dft", "energy_above_hull_meV_per_atom": 278, "band_gap_eV": 3.89, "magnetic_order": "none"}, "notes_on_the_results": {"notes": ["With 2% less and more volume (steps of 0.02 in ln V), and the shape and atoms relaxed, the pressure changes by +0.23 and −0.19 GPa, which is a bulk modulus of 10.4 GPa. Each 1% of volume changes a by 0.59%, b by 0.20% and c by 0.15%, and the angles too.", "The r²SCAN+rVV10 gap changes by −53 meV when squeezed and by +28 meV when stretched. Those make no single slope. The squeezed side alone gives a dE/d ln V of 2.67 eV and the stretched side 1.39, and neither counts as a result.", "The least direct gap changes by −59 meV when squeezed and by +46 meV when stretched, so its dE/d ln V is 2.61 eV and its dE/dP is −250.2 meV per GPa.", "The remaining notes are on the crystal's structure and ground state.", "Its volume ends 8% smaller than in the measured structure from which it began. The calculation leaves out thermal and zero-point expansion."]}, "run_times": {"this_property": ["r²SCAN+rVV10 relaxation in a fixed cell, 11 runs (52 atoms, 84 k-points): from 33 s (1 step) to 2.8 min (10 steps) on 16 vCPUs (Intel Xeon), summing to 21 min.", "r²SCAN+rVV10 single point with band energies, 3 runs (52 atoms, 24 k-points, bands at 42 k-points): 19 to 32 s each on 16 vCPUs (Intel Xeon), summing to 78 s.", "Together these used 5.9 vCPU-hours."]}}